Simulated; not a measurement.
{"formula": "BaCaLa2In4", "space_group": "R-3m", "property": "electric field gradients and quadrupole couplings", "method": {"name": "r²SCAN", "program": "dft", "known_error": "In our tests on 74 crystals, 83 quadrupole couplings of various elements lay typically 10% from the measured ones, and within 25% four times in five, though small ones can be far off."}, "notes": ["The gradients are for atoms at rest. Vzz is the tensor's principal value of largest size. A coupling is the size of eQVzz/h, for the isotope's tabulated quadrupole moment Q (Stone, IAEA, INDC(NDS)-0833, 2021). A site's number counts its element's sites in the structure's order.", "Spin–orbit coupling is left out, which can move the gradients at and beside In. In our tests it moved some heavy elements' by next to nothing, and Bi's in Bi₂Se₃ by over half."], "caution": "Some of these results are doubtful; see the notes after them.", "structure": {"cell": {"a": 5.639, "c": 28.166}, "sites": [["Ba", "3a", 0, 0, 0], ["Ca", "3b", 0, 0, 0.5], ["La", "6c", 0, 0, 0.2463], ["In", "6c", 0, 0, 0.1277], ["In", "6c", 0, 0, 0.381]], "relaxed_in": "r²SCAN", "starting_structure": "a calculated one from the Alexandria database"}, "values": {"sites": {"Ba": {"Vzz_1e21_V_per_m2": -1.17, "asymmetry": 0.0, "isotope": "137Ba", "quadrupole_coupling_size_MHz": 6.67, "highest_NQR_line_MHz": 3.33}, "Ca": {"Vzz_1e21_V_per_m2": 0.11, "asymmetry": 0.0, "isotope": "43Ca", "quadrupole_coupling_size_MHz": 0.111, "highest_NQR_line_MHz": 0.024}, "La": {"Vzz_1e21_V_per_m2": 1.59, "asymmetry": 0.0, "isotope": "139La", "quadrupole_coupling_size_MHz": 7.91, "highest_NQR_line_MHz": 1.7}, "In1": {"Vzz_1e21_V_per_m2": -1.24, "asymmetry": 0.0, "Vzz_axis": "along c (along its bonds to Ba and La)", "isotope": "115In", "quadrupole_coupling_size_MHz": 23.2, "highest_NQR_line_MHz": 3.86}, "In2": {"Vzz_1e21_V_per_m2": 2.1, "asymmetry": 0.0, "Vzz_axis": "along c (towards a neighbouring Ca)", "isotope": "115In", "quadrupole_coupling_size_MHz": 39.1, "highest_NQR_line_MHz": 6.52}}}, "ground_state": {"method": "r²SCAN", "program": "dft", "energy_above_hull_meV_per_atom": 75, "magnetic_order": "none"}, "notes_on_the_results": {"notes": ["By Löwdin's projections, In1's p orbital along the axis of Vzz holds 0.72 electrons, and the two across it 0.74 each on average; In2's p orbital along the axis of Vzz holds 0.73 electrons, and the two across it 0.72 each on average. These counts move charge from anions to cations, so they compare only between sites with like neighbours, and to about 0.03 electron. In our tests an imbalance of under 0.2 electron followed the gradient poorly.", "At Ba, Ca and La, a coarser mesh of k-points may change the gradient by up to a quarter, or by 0.04 × 10²¹ V/m² where it is small."]}, "run_times": {"this_property": ["r²SCAN single point with electric field gradients, 2 runs (8 atoms): 9 s (864 k-points) and 14 s (1,728 k-points) on 16 vCPUs (AMD EPYC).", "r²SCAN single point (8 atoms, 392 k-points): 14 s on 4 vCPUs (AMD EPYC).", "Together these used 7.1 vCPU-minutes."]}}